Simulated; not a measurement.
{"formula": "U3Ni3Sb4", "space_group": "I-43d", "property": "effective masses", "method": {"name": "r²SCAN without spin–orbit coupling or phonons, as the bare bands' conductivity masses, averaged over each edge's carriers at 300 K", "program": "The DFT code and BoltzTraP2 26.3.1"}, "notes": ["The distance to the next band is the least at one k-point, among the states within 0.1 eV of the edge.", "The masses are averaged over magnetic domains.", "A density-of-states mass is that of one band with both spins which would hold as many carriers.", "The moments are held in their order, which a real crystal may have lost at 300 K. Another order, even of nearly the same energy, can halve or double a heavy mass.", "In reality an actinide's 5f bands are much changed by spin–orbit coupling and by correlation, which are left out, so the figures for any edge that is made of them are only a rough guide.", "Coordinates of k are in the reciprocal axes of the conventional cell.", "The remaining notes are on the crystal's structure and ground state.", "A partly filled 5f shell has several states in r²SCAN, and a calculation can end in one that is up to 0.1 eV per atom above the lowest, with another gap and another ranking of the magnetic orders.", "The ground state's moments on uranium are the spins alone, without the orbital moments that spin–orbit coupling brings. The real moments on uranium, and their order, may be quite different, or they may vanish.", "The ground state's band edges weren't searched for again with spin–orbit coupling, so its gap with that may be too wide. The ground state's two gaps alone don't show whether spin–orbit coupling has inverted the bands.", "r²SCAN can choose the wrong magnetic order, or give one to a crystal that really has none."], "caution": "Some of these results are doubtful; see the notes after them.", "values": {"electron_mass_mₑ": 3.2, "electron_density_of_states_mass_mₑ": 2.5, "effective_density_of_conduction_states_at_300_K_per_cm3": 1e+20, "conduction_bottom_at": "near k = (0.12, 0.12, 0.01)", "distance_to_the_next_conduction_band_of_its_spin_eV": 0.06, "distance_to_the_conduction_bottom_of_the_other_spin_eV": 0.57, "hole_mass_mₑ": 5.3, "hole_density_of_states_mass_mₑ": 5.7, "effective_density_of_valence_states_at_300_K_per_cm3": 3.4e+20, "valence_top_at": "near k = (0.12, 0.12, 0.01)", "distance_to_the_next_valence_band_of_its_spin_eV": 0.01, "distance_to_the_valence_top_of_the_other_spin_eV": 0.21}, "structure": {"cell": {"a": 9.433}, "sites": [["U", "12a", 0.375, 0, 0.25], ["Ni", "12b", 0.875, 0, 0.25], ["Sb", "16c", 0.0809, 0.0809, 0.0809]], "relaxed_in": "r²SCAN", "starting_structure": "a calculated one from the Materials Project"}, "ground_state": {"method": "r²SCAN", "program": "dft", "energy_above_hull_meV_per_atom": 0, "magnetic_order": "ferromagnetic", "kind_of_order_is_decided_in_this_method": false}, "notes_on_the_results": {"notes": ["HSE06 puts the conduction bottom at Γ, so the electrons' masses may differ from these.", "HSE06 puts the valence top near k = (0.67, 0, 0), so the holes' masses may differ from these.", "The gap of these bands, 0.13 eV, is well under HSE06's, 0.95, so their edges may be other states than the real ones, or have other shapes.", "The remaining notes are on the crystal's structure and ground state.", "The magnetic order is undecided, since the lowest states are too close to rank with confidence.", "A distortion to a lower symmetry strains the crystal by up to 0.4% and shifts atoms by up to 0.02 Å, which is averaged out in the structure that is given.", "Without spin–orbit coupling, a narrow gap in r²SCAN of a compound of Sb, Te, Hg or Tl can be too wide as well as too narrow."], "on_the_method": {"known_error": "We have no test on magnets or on bands as narrow as its electrons' and holes', whose masses depend strongly on the functional, and whose real carriers often hop as small polarons."}}, "run_times": {"this_property": ["r²SCAN single point with band energies, 8 runs (20 atoms, 105 k-points, spin-polarised): from 27 min (bands at 39 k-points) to 43 min (bands at 270 k-points) on 16 vCPUs (AMD EPYC), summing to 4.5 h.", "BoltzTraP2, band interpolation and Boltzmann transport (20 atoms, 27 bands, 546 irreducible k-points): 12 s on 4 vCPUs (Intel Xeon).", "Together these used 72 vCPU-hours."]}}